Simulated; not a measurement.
{"material": "amorphous SiO₂/largely crystalline HfO₂ with an oxide layer of 50% Al and 50% Be, at 3.6×10¹⁴ cations/cm²", "family": "thinner and thicker dipole layers between amorphous silica and largely crystalline hafnia", "design": {"dopant": "Be", "codopant": "Al", "share": 50, "cations": 4}, "added_cations_1e14_per_cm2": {"Al": 1.81, "Be": 1.81}, "method": "Learned potentials made this structure. NEP89 quenched the two films, and PET-MAD relaxed them, and then, with every mass set to 25 u, melted the middle of the stack at 5000 K, held it at 3200 K for 4.5 ps, cooled it to 1400 K in 9 ps and then to 100 K, and relaxed it. r²SCAN at 500 eV (PAW, Γ point, dipole correction) then relaxed it for up to 12 steps, towards 0.12 eV/Å. Atoms tagged 0 stayed where the potentials put them, and those tagged 2 moved as one body. The undoped stacks' and crystalline oxides' values were calculated beforehand in the DFT code, with the same PAW files. A threshold shift is the vacuum step of a blank, which is the same stack with a layer of HfO₂, less this stack's. The blank's layer has as many cations as this one. What HSE06 adds to the blank is taken from a blank with eight. No cell was tested for whether bonds still join the silica to the hafnia.", "check_against_measurements": "At this dose the method failed its check. With La, Al and Y, mean shifts from the blank were 0.165 V off, where predicting no shift gives 0.166, though the three came out in the measured order. From the stack with no layer, which wasn't the check's zero, they were 0.05 V off. The measured values were interpolated or scaled from other doses, and the other elements and quantities are unchecked at this one. Measured with Al alone, in other stacks: +40 mV for each 10¹⁴/cm² (Suarez-Segovia et al., IEEE Electron Device Letters), and +0.12 V for 0.56 nm of its oxide (Zheng et al., IEEE Transactions on Electron Devices, 2022). No measured shift was compared for Be.", "limits": "There is no silicon channel, gate metal or fixed charge, and the layer was put at the interface by hand. The potentials have no explicit long-range electrostatics. PET-MAD's energies favour large dipoles more than r²SCAN's do, so it probably exaggerates differences between layers. The slab's free faces can set its gap. The melt's height is fixed by an assumed volume for each oxide, which the added thickness mostly repeats.", "note": "This is one small glass. Its step scatters from glass to glass by 0.6 to 1.2 V, depending on the layer, so only the mean of many is a prediction. A state's shares are as the DFT code divides it among the atoms, and another division would give other shares.", "zero_of_the_shifts": "The blank only adds HfO₂ to HfO₂, which should shift nothing, yet its vacuum step lies 0.21 ± 0.05 V from that of the stack with no layer, for an unknown cause. So the zero of these shifts is unsure by about that much, and those from the blank were mostly more negative than the measured ones.", "threshold_shift_of_all_cells_V": {"mean": 0.135, "standard_error": 0.071, "cells": 126, "mean_from_the_stack_with_no_layer": 0.341}, "r2SCAN": {"vacuum_step_hafnia_less_silica_eV": -2.293, "slab_gap_eV": 3.299, "highest_filled_state_shares": {"O": 0.95, "Si": 0.04, "Hf": 0.0, "Al": 0.01, "Be": 0.0}, "lowest_empty_state_shares": {"O": 0.4, "Si": 0.0, "Hf": 0.6, "Al": 0.0, "Be": 0.0}, "threshold_shift_V": 1.608, "largest_force_left_eV_per_angstrom": 0.074, "dopants": {"Al": {"effective_coordination_number": 3.97, "oxygen_bond_angstrom": 1.768, "share_of_its_oxygens_on_Si": 0.75, "share_of_its_oxygens_on_Hf": 0.38}, "Be": {"effective_coordination_number": 2.74, "oxygen_bond_angstrom": 1.532, "share_of_its_oxygens_on_Si": 0.67, "share_of_its_oxygens_on_Hf": 0.33}}, "Si_O_Si_bridges": 38, "oxygens_on_one_Si": 20, "O_O_bonds": 0}, "structure_from_the_learned_potentials": {"cell_angstrom": [10.5, 10.5, 28.0], "elements": "O O O Si O Si Si Si O O O O O O Si O Si Si O O O O O O Si O Si O O Si Si Si O Si O O O Si Si O O O O O O O O Si O O O Si O Si O O O O O O Si O Si O Si O Si O Si O Si O O O O O O O Hf O O O O O O Hf Hf Hf O Hf O Hf O O Hf O O O O O O O O O O Hf O O Hf O O O O Hf O Hf Hf O O O O Hf O Hf O O Hf O O O Hf Hf O O Hf Hf Hf Hf O Hf Hf O O Hf Al Be Be Al O O O O O", "tags": "101000111111111001111000110001010101111100111011101011100000001001110000112112112122122211111222121211211222112211112222212112211111212222212221111111111", "positions_angstrom": [[6.045, 7.508, 11.74], [4.009, 0.845, 6.073], [1.212, 3.289, 12.616], [4.506, 9.771, 6.188], [3.148, 3.468, 6.54], [2.521, 4.906, 7.137], [3.321, 4.934, 10.103], [9.227, 2.957, 9.581], [5.071, 10.459, 12.479], [3.21, 5.539, 13.216], [8.835, 4.408, 15.435], [1.33, 7.278, 12.762], [1.862, 5.145, 10.895], [10.311, 9.53, 12.3], [4.279, 0.624, 17.93], [4.399, 2.02, 8.433], [7.486, 9.611, 6.379], [4.401, 2.054, 10.059], [3.022, 1.271, 13.469], [3.38, 0.998, 10.759], [7.728, 10.49, 11.857], [7.993, 0.663, 6.238], [10.472, 0.589, 6.623], [8.596, 8.468, 5.965], [6.189, 0.274, 11.327], [6.897, 5.424, 10.345], [9.773, 7.464, 6.521], [3.448, 8.718, 5.477], [9.188, 4.302, 8.65], [3.471, 0.319, 12.244], [3.411, 1.947, 7.136], [6.882, 7.023, 13.024], [0.634, 7.739, 5.631], [0.585, 4.063, 11.35], [2.069, 1.305, 7.794], [2.479, 9.554, 12.193], [3.293, 6.6, 15.703], [8.782, 9.224, 11.825], [2.894, 5.346, 14.742], [8.231, 3.085, 10.809], [2.666, 6.396, 6.429], [0.243, 10.16, 9.018], [8.921, 8.637, 10.315], [3.895, 3.506, 10.508], [9.831, 5.015, 11.622], [9.349, 5.873, 6.448], [5.881, 9.8, 10.097], [1.178, 8.627, 11.952], [1.012, 8.161, 10.383], [8.902, 1.745, 8.516], [5.863, 1.748, 10.716], [9.834, 4.478, 7.162], [4.237, 6.07, 10.728], [7.922, 3.081, 15.48], [0.285, 2.979, 10.157], [1.863, 9.152, 7.317], [10.144, 7.732, 8.098], [6.03, 9.548, 5.606], [9.42, 3.087, 6.356], [0.948, 4.583, 7.311], [9.185, 1.55, 6.916], [3.348, 5.159, 8.494], [5.778, 6.536, 10.462], [7.209, 9.273, 7.942], [2.166, 7.961, 6.202], [7.946, 2.243, 14.13], [10.311, 8.644, 9.424], [7.43, 5.541, 12.941], [1.078, 0.036, 7.678], [4.611, 9.432, 7.786], [5.838, 8.989, 8.74], [5.655, 7.423, 9.129], [6.306, 9.019, 16.538], [1.789, 1.493, 16.345], [1.673, 4.307, 22.471], [6.449, 3.376, 16.05], [5.703, 7.809, 18.777], [4.112, 0.798, 22.521], [10.282, 0.778, 16.359], [8.253, 7.598, 18.511], [1.708, 2.561, 20.514], [2.908, 0.692, 18.866], [1.672, 0.807, 22.467], [6.925, 7.802, 22.472], [8.787, 9.846, 17.392], [5.55, 4.301, 20.998], [0.301, 4.304, 20.995], [8.218, 6.05, 22.095], [2.904, 4.369, 17.926], [9.364, 3.017, 18.394], [8.17, 8.196, 12.979], [1.75, 5.916, 18.416], [8.914, 7.528, 15.663], [4.115, 4.3, 22.522], [5.549, 0.8, 20.999], [9.362, 0.803, 22.523], [3.082, 7.507, 18.169], [1.71, 9.552, 20.513], [0.247, 3.268, 16.904], [9.365, 4.302, 22.521], [8.973, 10.416, 14.825], [6.226, 7.583, 14.398], [9.681, 2.555, 20.705], [8.559, 2.059, 16.764], [4.156, 2.11, 17.337], [8.216, 9.55, 22.097], [9.686, 9.555, 20.708], [4.433, 2.55, 20.708], [7.1, 9.347, 18.379], [0.66, 7.815, 18.931], [6.96, 6.053, 20.512], [9.684, 6.053, 20.702], [3.615, 3.936, 15.254], [1.943, 2.506, 18.095], [5.682, 5.985, 16.826], [9.827, 7.996, 17.321], [8.215, 2.552, 22.098], [4.434, 9.549, 20.705], [6.961, 9.547, 20.514], [6.924, 4.304, 22.468], [1.674, 7.801, 22.465], [2.123, 9.296, 18.392], [1.71, 6.049, 20.509], [7.718, 8.864, 15.04], [0.535, 4.206, 19.004], [4.435, 6.05, 20.705], [0.298, 0.806, 20.998], [0.2, 1.274, 18.611], [8.401, 4.665, 18.31], [5.622, 4.404, 18.858], [4.64, 7.686, 16.745], [4.854, 3.995, 16.924], [9.366, 7.8, 22.518], [0.803, 9.459, 16.902], [0.301, 7.801, 20.993], [5.553, 7.799, 20.998], [2.965, 6.049, 22.094], [2.964, 2.552, 22.096], [4.114, 7.799, 22.522], [6.928, 5.931, 18.448], [2.966, 9.549, 22.096], [6.958, 2.55, 20.515], [6.921, 0.801, 22.468], [1.854, 2.562, 14.324], [10.428, 4.769, 15.927], [9.091, 1.274, 14.047], [2.185, 6.133, 12.305], [8.071, 4.725, 11.478], [0.344, 6.148, 16.99], [1.341, 4.742, 14.905], [3.852, 9.728, 17.158], [5.686, 0.435, 18.723], [0.044, 1.689, 14.518]]}, "structure_after_r2SCAN": {"cell_angstrom": [10.5, 10.5, 28.0], "elements": "O O O Si O Si Si Si O O O O O O Si O Si Si O O O O O O Si O Si O O Si Si Si O Si O O O Si Si O O O O O O O O Si O O O Si O Si O O O O O O Si O Si O Si O Si O Si O Si O O O O O O O Hf O O O O O O Hf Hf Hf O Hf O Hf O O Hf O O O O O O O O O O Hf O O Hf O O O O Hf O Hf Hf O O O O Hf O Hf O O Hf O O O Hf Hf O O Hf Hf Hf Hf O Hf Hf O O Hf Al Be Be Al O O O O O", "tags": "101000111111111001111000110001010101111100111011101011100000001001110000112112112122122211111222121211211222112211112222212112211111212222212221111111111", "positions_angstrom": [[5.96, 7.488, 11.83], [4.009, 0.845, 6.073], [1.152, 3.313, 12.698], [4.506, 9.771, 6.188], [3.148, 3.468, 6.54], [2.521, 4.906, 7.137], [3.319, 4.911, 10.094], [9.206, 2.962, 9.583], [5.094, 10.413, 12.465], [3.384, 5.408, 13.147], [9.334, 4.346, 15.454], [1.483, 7.228, 12.749], [1.874, 5.089, 10.925], [10.322, 9.422, 12.351], [4.768, 0.569, 17.972], [4.399, 2.02, 8.433], [7.486, 9.611, 6.379], [4.425, 2.043, 10.048], [3.151, 1.337, 13.398], [3.406, 0.969, 10.727], [7.749, 10.438, 11.874], [7.993, 0.663, 6.238], [10.472, 0.589, 6.623], [8.596, 8.468, 5.965], [6.218, 0.252, 11.327], [6.89, 5.479, 10.401], [9.773, 7.464, 6.521], [3.448, 8.718, 5.477], [9.188, 4.302, 8.65], [3.51, 0.306, 12.212], [3.411, 1.947, 7.136], [6.85, 6.996, 13.071], [0.634, 7.739, 5.631], [0.558, 4.061, 11.39], [2.069, 1.305, 7.794], [2.475, 9.575, 12.218], [3.68, 6.695, 15.509], [8.802, 9.181, 11.814], [3.329, 5.316, 14.716], [8.193, 3.113, 10.8], [2.666, 6.396, 6.429], [0.243, 10.16, 9.018], [8.939, 8.611, 10.312], [3.925, 3.498, 10.507], [9.816, 5.033, 11.644], [9.349, 5.873, 6.448], [5.909, 9.775, 10.108], [1.227, 8.576, 11.958], [1.028, 8.152, 10.386], [8.902, 1.745, 8.516], [5.88, 1.725, 10.722], [9.834, 4.478, 7.162], [4.196, 6.084, 10.715], [8.391, 3.044, 15.587], [0.248, 2.967, 10.212], [1.863, 9.152, 7.317], [10.144, 7.732, 8.098], [6.03, 9.548, 5.606], [9.42, 3.087, 6.356], [0.948, 4.583, 7.311], [9.185, 1.55, 6.916], [3.348, 5.159, 8.494], [5.739, 6.562, 10.486], [7.209, 9.273, 7.942], [2.166, 7.961, 6.202], [8.315, 2.168, 14.26], [10.329, 8.64, 9.417], [7.408, 5.52, 12.993], [1.078, 0.036, 7.678], [4.611, 9.432, 7.786], [5.838, 8.989, 8.74], [5.655, 7.423, 9.129], [6.852, 8.931, 16.618], [2.19, 1.481, 16.376], [2.191, 4.251, 22.569], [6.959, 3.405, 16.203], [6.241, 7.764, 18.964], [4.63, 0.742, 22.619], [10.706, 0.674, 16.525], [8.748, 7.522, 18.572], [2.226, 2.505, 20.612], [3.388, 0.609, 18.896], [2.19, 0.751, 22.566], [7.443, 7.746, 22.57], [9.345, 9.82, 17.649], [6.068, 4.246, 21.096], [0.82, 4.248, 21.094], [8.736, 5.994, 22.194], [3.357, 4.316, 17.966], [9.827, 3.012, 18.505], [8.181, 8.129, 12.969], [2.237, 5.862, 18.508], [9.358, 7.46, 15.751], [4.633, 4.244, 22.62], [6.068, 0.744, 21.097], [9.881, 0.747, 22.622], [3.562, 7.409, 18.084], [2.228, 9.496, 20.612], [0.694, 3.262, 17.0], [9.884, 4.246, 22.619], [9.23, 10.301, 15.02], [6.333, 7.565, 14.529], [10.199, 2.499, 20.804], [9.03, 2.034, 16.871], [4.625, 2.056, 17.379], [8.734, 9.494, 22.195], [10.204, 9.499, 20.806], [4.951, 2.494, 20.806], [7.579, 9.273, 18.487], [1.169, 7.762, 19.021], [7.478, 5.997, 20.61], [10.202, 5.997, 20.8], [4.237, 4.096, 15.3], [2.409, 2.446, 18.115], [6.047, 5.994, 16.937], [10.309, 7.944, 17.408], [8.733, 2.496, 22.196], [4.953, 9.493, 20.804], [7.479, 9.491, 20.613], [7.442, 4.248, 22.566], [2.192, 7.745, 22.563], [2.651, 9.193, 18.443], [2.229, 5.993, 20.607], [8.114, 8.694, 15.049], [1.012, 4.171, 19.103], [4.953, 5.994, 20.803], [0.817, 0.75, 21.096], [0.673, 1.26, 18.671], [8.855, 4.648, 18.362], [6.095, 4.37, 18.96], [5.091, 7.66, 16.508], [5.309, 3.964, 16.998], [9.884, 7.744, 22.616], [1.307, 9.398, 16.988], [0.82, 7.745, 21.091], [6.071, 7.744, 21.096], [3.484, 5.993, 22.192], [3.483, 2.496, 22.195], [4.633, 7.743, 22.62], [7.349, 5.912, 18.541], [3.484, 9.493, 22.194], [7.476, 2.495, 20.614], [7.44, 0.745, 22.566], [1.974, 2.553, 14.305], [10.884, 4.745, 16.041], [9.385, 1.132, 14.223], [2.326, 6.065, 12.305], [8.061, 4.736, 11.499], [0.824, 6.109, 17.087], [1.819, 4.636, 15.036], [4.373, 9.671, 17.183], [6.162, 0.381, 18.797], [0.354, 1.488, 14.622]]}, "run_times": ["melt and quench of 2 cells with the learned potential PET-MAD, 64 runs (153 atoms): 2,022 to 5,559 s each on 4 vCPUs (AMD EPYC, Intel Xeon).", "r²SCAN relaxation, 128 runs (153 atoms): 87 to 717 s each on 16 vCPUs (AMD EPYC, Intel Xeon).", "HSE06 single point, 4 runs (153 atoms): 352 to 826 s each on 16 vCPUs (AMD EPYC, Intel Xeon)."]}